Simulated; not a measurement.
{"formula": "Li2WF6", "space_group": "P4_2/mnm", "property": "magnetic ground state among collinear orders", "method": {"name": "r²SCAN+U (U = 3 eV on W)", "program": "dft", "known_error": "On oxides and halides with a U in our tests, it told rightly whether a magnet has a net moment or is an antiferromagnet in 158 of 184, missed measured ordered moments by 0.3 μB on average, and gave an order to 10 of 11 that really have none. Its competing phases and elements may have used any of our builds. Put on one zero, their energies agreed within 0.13 meV per atom in nine of ten, but about one magnetic run in fifty ended in another state."}, "notes": ["The moments are spins alone, and a site's is that within a sphere whose radius is about 0.4 of its atom's shortest bond. That holds only a third to three quarters of a 4d or 5d ion's spin.", "The values with spin–orbit coupling rest on a further run, with no atom moved and the spins started along c. All the others leave it out.", "The gap in r²SCAN+U may be too narrow, but a U on Mo or W can also open a gap in a crystal that is really a metal.", "The magnetic orders were compared without spin–orbit coupling, which is strong on W, and can change which is lowest."], "caution": "Some of these results are doubtful; see the notes after them.", "values": {"magnetic_order": "ferromagnetic", "kind_of_order_is_decided_in_this_method": false, "net_moment_μB_per_formula_unit": 2.0, "magnetisation_T": 0.23, "site_moments_μB": {"W": 0.93}, "with_spin_orbit": {"sizes_of_spin_moments_μB": {"W": 0.9}, "net_spin_moment_μB_per_formula_unit": 1.94}, "without_it_on_the_same_k_points": {"sizes_of_spin_moments_μB": {"W": 0.93}, "net_spin_moment_μB_per_formula_unit": 2.0}, "list_of_orders": [{"order": "spins opposed in none of the W–W pairs at 4.64 Å and all at 5.69 Å", "energy_meV_per_magnetic_atom": -0.1}, {"order": "spins opposed in none of the W–W pairs at 4.64 Å and half at 5.69 Å", "energy_meV_per_magnetic_atom": 0.0}, {"order": "parallel spins", "energy_meV_per_magnetic_atom": 0}, {"order": "spins opposed in half of the W–W pairs at 4.64 Å and half at 5.69 Å", "energy_meV_per_magnetic_atom": 0.1}, {"order": "spins opposed in all of the W–W pairs at 4.64 Å and half at 5.69 Å", "energy_meV_per_magnetic_atom": 0.3}]}, "structure": {"cell": {"a": 4.64, "c": 9.304}, "sites": [["Li", "4e", 0, 0, 0.3354], ["W", "2a", 0, 0, 0], ["F", "4f", 0.299, 0.299, 0], ["F", "8j", 0.3072, 0.3072, 0.335]], "relaxed_in": "r²SCAN+U (U = 3 eV on W)", "starting_structure": "a calculated one from the Alexandria database"}, "ground_state": {"method": "r²SCAN+U", "program": "dft", "energy_above_hull_meV_per_atom": 0}, "notes_on_the_results": {"notes": ["By their coarse meshes of k-points, the list's energies can be several meV off.", "The lowest orders that were compared lie within 1 meV per magnetic atom of each other, so in this method the crystal would order only below about 10 K, if at all, unless other pairs of spins couple more strongly.", "The lowest calculated mixture of competing phases rests on the fitted energy of W, with which that metal's compounds are usually off by 0.1 eV for each of its atoms, and seldom by over 0.3. Alloys and other metal-rich compounds of W are left out in r²SCAN+U, and one of them might lower the mixture.", "The magnetic order is undecided, since the lowest states are too close to rank with confidence. One of them has opposed spins and no net moment, and the values are for another.", "No state is clearly lower than this one, of those found from six collinear starts. The list's distances and energies, per W, are from rougher runs with fewer k-points, on the structure relaxed from parallel spins. With the full k-points, and relaxed only where that promised a gain, the best other state lies 0.1 meV per W lower. That is so slight that parallel spins are shown by convention. The gap depends on the order: in r²SCAN+U and on the same k-points, another state, with opposed spins and no net moment, has a gap that is 0.08 eV wider. In the rougher runs, an opposed order at +0.3 meV per W has a gap in r²SCAN+U that is 0.19 eV wider than parallel spins'. The list leaves out the state without moments, which lies at +1355.", "The electrons with a U may settle in several states, and this is the lowest that a search found in this cell. A run that starts from free atoms' orbitals, with high parallel spins, ends instead in another insulating state. That lies 13 meV per atom above the lowest state that a search of the orbitals finds, with both on a starting guess that a learned potential had relaxed and DFT hadn't."]}}